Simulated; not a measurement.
{"formula": "Ho3Al2", "space_group": "P4_2/mnm", "property": "plasma frequency and Fermi velocity", "method": {"name": "r²SCAN", "program": "Our DFT code and BoltzTraP2 26.3.1", "known_error": "In our tests on 28 metals, its plasma frequencies missed the measured ones by 13% in the median and were mostly too high, most of all in the magnets Fe and FeSn, at 1.7 and 2.6 times the measured."}, "notes": ["BoltzTraP2 interpolated the bands from 1305 irreducible k-points. The sums over the Fermi surface are at 300 K, without spin–orbit coupling, averaged over magnetic domains. The plasma frequency is Drude's, unscreened. All electrons are taken to have one mean free path λ, which isn't calculated. Correlations that make electrons heavier are left out.", "These are the figures of the magnetic order that is given, and can change much with that order.", "The remaining notes are on the crystal's structure and ground state.", "Ho is calculated as trivalent, with its 4f electrons held in the core, so their moment and levels are left out. Its PAW file is pslibrary's, regenerated with an added f projector that was set by agreement with VASP."], "caution": "The crystal's structure or ground state is in some doubt; see the notes after the results.", "structure": {"cell": {"a": 8.17, "c": 7.557}, "sites": [["Ho", "4d", 0, 0.5, 0.25], ["Ho", "4f", 0.1511, 0.1511, 0], ["Ho", "4g", 0.2979, 0.7021, 0], ["Al", "8j", 0.3815, 0.3815, 0.1958]], "relaxed_in": "r²SCAN", "starting_structure": "a calculated one from the Materials Project"}, "values": {"plasma_frequency_eV": 1.16, "rms_fermi_velocity_1e5_m_per_s": 1.46, "resistivity_times_mean_free_path_1e-16_ohm_m2": 58.6, "lowest_plasma_frequency_eV": 1.14, "highest_plasma_frequency_eV": 1.19, "resistivity_times_mean_free_path_along_best_axis_1e-16_ohm_m2": 58.4, "resistivity_times_mean_free_path_along_worst_axis_1e-16_ohm_m2": 58.8}, "ground_state": {"method": "r²SCAN", "program": "our DFT code", "energy_above_hull_meV_per_atom": 14, "magnetic_order_without_4f_moments": "antiferromagnetic"}, "notes_on_the_results": {"notes": ["The plasma frequency is 1.14 eV in the ab plane and 1.19 along c, with a root mean square of 1.16. On their own k-mesh, these sums have 0.61 states per eV and atom at the Fermi level.", "The resistivity times λ is 58.4 × 10⁻¹⁶ Ω m² in the ab plane and 58.8 along c, with a harmonic mean of 58.6.", "The remaining notes are on the crystal's structure and ground state.", "Only some starts reach its moments, and DFT often gives such a metal moments that the real one lacks, so this one's may not be real."]}, "run_times": {"this_property": ["Our DFT code, r²SCAN single point with band energies, 10 runs (20 atoms, 180 k-points, spin-polarised): from 2.6 min (bands at 36 k-points) to 6.1 min (bands at 652 k-points) on 16 vCPUs (AMD EPYC), summing to 43 min.", "BoltzTraP2, band interpolation and Boltzmann transport, 5 runs (20 atoms, 22 bands): from 6 s (200 irreducible k-points) to 22 s (1,305 irreducible k-points) on 4 vCPUs (Intel Xeon), summing to 48 s.", "Together these used 11 vCPU-hours."]}}